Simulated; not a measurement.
{"layers_of": "RuCp", "formula": "RuC5H5", "series": "Only the coverage changes.", "abbreviations": {"Cp": "cyclopentadienyl, C5H5"}, "face": "CsCl-type RuSi(110)", "about": "Part of a network of reactions for the thermal atomic layer deposition of RuSi on itself. The slab was cut from the crystal at rev-vdW-DF2's lattice (a = 2.931 Å), and is 6.3 Å thick, with its lowest 50% of atoms held and Ru and Si outermost. In rev-vdW-DF2 it had the lowest surface energy of 8 endings of 5 low-index faces that aren't polar, each in its smallest cell, at chemical potentials midway between those of the film's equilibria with its two neighbouring solids. In rev-vdW-DF2's tests of this slab with Cl, CO and an adatom, a finer k-mesh than the energies' moved an energy of adsorption by up to 0.03 eV (1.5%), a wider cell (where the site was the same) by 0.02 eV (1.1%), and more held layers by 0.04 eV (2.2%), where the percentages are of those energies' mean size. The film is taken to be this form of the crystal, though it may grow in another, or be amorphous.", "method": "Plane-wave PAW DFT in our DFT code. rev-vdW-DF2 made the structures and vibrations, from starts that learned potentials proposed, and r²SCAN+rVV10, optB88-vdW and RPBE are single points on those structures. optB88-vdW is close kin to rev-vdW-DF2, so their agreement shows little. RPBE has no dispersion, so it binds large fragments too weakly, to the slab and to each other. A star marks what is adsorbed. Energies are electronic, with no zero-point energy unless they say so. PET-MAD ran with D3 dispersion. The slab is Ru56Si56, with its lowest 56 atoms held, in a cell of 1.70 nm² by 27.5 Å, with a dipole correction. Its k-mesh is 2×2 shifted for structures and 3×3 for energies, which are extrapolated from a Gaussian smearing of 0.2 eV. Each energy had a search for lower electronic states. rev-vdW-DF2's also tested for a magnet, and the other methods have spin only where it found one. Each layer is the lowest that was found with every copy whole and touching the slab, and with no atom of the slab over about 1.8 Å from its site. It has to repeat with the cell, so an order that doesn't fit is missed. Copies may not come within bonding distance, of about 1.25 single bonds, except by metal, Si or B atoms, or as bare P. Nothing here tests a layer against breaking up, or against a compound of the film. The cell holds only a few copies, and some counts can't pack evenly in it. So where the binding jumps, and by how much, depends on the cell as well as on the ligand. ", "known_errors": ["Against 9 binding energies of H, O and small molecules on Ru, Rh and Ir, derived from measurements, the mean absolute error was 0.33 eV (29% of the mean size) in rev-vdW-DF2, 0.49 (43%) in r²SCAN+rVV10, 0.33 (29%) in optB88-vdW and 0.29 (25%) in RPBE. In rev-vdW-DF2, all of them were too strong. RPBE's error is mostly that of NH₃ and two alkanes, which it binds too weakly or not at all. In rev-vdW-DF2, 7 differences between them of over 0.2 eV (0.61 on average) were 25% off, and 100% had the right sign. So rev-vdW-DF2 missed our pass mark (0.2 eV and 25%, with differences under 50% off and 85% right in sign). Trends between faces are barely tested. No measured case had a halogen, a precursor or a large ligand, or was on Mo or a compound.", "Against the 7 densest layers seen in vacuum on Ru and Rh, the mean absolute error was 0.10 of a layer (17% of the mean size) in rev-vdW-DF2, 0.14 (23%) in r²SCAN+rVV10, 0.10 (17%) in optB88-vdW and 0.08 (14%) in RPBE. Ours end where one more molecule binds by under 30 kT, partly at assumed temperatures, and Cl's and Br's were 56% and 31% too dense in rev-vdW-DF2, though slow sticking may limit the measured ones. Against 2 measured falls of binding with coverage on Ru, the mean absolute error was 0.18 eV (41% of the mean size) in rev-vdW-DF2, 0.15 (34%) in r²SCAN+rVV10, 0.18 (40%) in optB88-vdW and 0.07 (16%) in RPBE. So rev-vdW-DF2 met our pass mark (20% in the layers, and 0.2 eV and 50% in the falls). No measured case was of a large ligand, or on Mo or a compound.", "For 42 random fragments and faces, a search twice as long from another seed differed by 0.010 eV a copy on average over 216 counts (4% of their mean change with coverage), and 0.24 at worst, where no atom of the slab had moved by over 0.8 Å. Where one had, it was 0.037 eV a copy on average over 69 counts (11% of their mean change with coverage), and 0.23 at worst.", "In 54 random cases with no spin in the narrower cells, VASP's r²SCAN+rVV10 gave the changes in a copy's mean energy with coverage within 0.011 eV of this program's on average (2.4% of their mean size), and 0.05 eV at worst."], "search": "At each count the learned potential PET-MAD began 80 to 96 relaxations, of ordered and random arrangements and of changes to the lowest. Another learned potential also ranked the lowest, with short anneals. DFT relaxed up to 4 of each count, and a lower one may exist.", "reaction": "Ru(solid) + 5 CH4(g) → Ru(Cp)* + 7.5 H2(g)", "how_to_read": "A further copy's energy is the mean for those added since the row before. Structures have z from the clean slab's highest atom, and leave out H. Distances between copies leave out H.", "clean_face_in_rev-vdW-DF2": {"sides_Å": [[14.36, 0.0], [-4.79, 11.84]], "repeats_of_its_smallest_cell": 14, "work_function_eV": 5.13, "highest_atoms_Å": "Si 8.38 8.46 -2.10; Si 10.77 5.08 -2.10; Si 13.16 1.69 -2.10; Si 5.98 6.77 -2.10; Si 8.38 3.39 -2.10; Si 10.77 0.00 -2.10; Si 1.20 8.46 -2.10; Si 3.59 5.08 -2.10; Si 5.98 1.69 -2.10; Si 3.59 10.15 -2.10; Si -1.20 6.77 -2.10; Si 1.20 3.39 -2.10; Si 3.59 0.00 -2.10; Si -3.59 10.15 -2.10; Ru 5.98 9.30 -2.20; Ru 8.37 5.92 -2.20; Ru 10.77 2.54 -2.20; Ru 3.59 7.61 -2.20; Ru 5.98 4.23 -2.20; Ru 8.38 0.85 -2.20; Ru -1.20 9.31 -2.20; Ru 1.20 5.92 -2.20; Ru 3.59 2.54 -2.20; Ru 1.20 11.00 -2.20; Ru 10.77 7.61 -2.20; Ru -1.20 4.23 -2.20; Ru 1.19 0.84 -2.20; Ru 8.37 11.00 -2.20; Si 7.18 10.15 0.00; Si 9.57 6.77 0.00; Si 11.97 3.39 0.00; Si 4.79 8.46 0.00; Si 7.18 5.08 0.00; Si 9.57 1.69 0.00; Si 0.00 10.15 0.00; Si 2.39 6.77 0.00; Si 4.79 3.38 0.00; Si 7.18 0.00 0.00; Si -2.39 8.46 0.00; Si 0.00 5.08 0.00; Si 2.39 1.69 0.00; Si 0.00 0.00 0.00; Ru 7.18 7.62 -0.16; Ru 9.57 4.23 -0.16; Ru 11.97 0.85 -0.16; Ru 4.79 5.92 -0.16; Ru 7.18 2.54 -0.16; Ru 4.79 11.00 -0.16; Ru 0.00 7.62 -0.16; Ru 2.40 4.23 -0.17; Ru 4.79 0.85 -0.16; Ru 2.40 9.31 -0.16; Ru -2.39 5.92 -0.16; Ru 0.00 2.54 -0.17; Ru -2.39 11.00 -0.16; Ru 9.57 9.31 -0.16"}, "layers": [{"copies": 1, "per_nm²": 0.6, "each_further_copy_eV": {"rev-vdW-DF2": 5.35, "r²SCAN+rVV10": 5.87, "optB88-vdW": 5.28, "RPBE": 6.53, "range": "1.25 eV, 22% of their mean size (0.59 eV without RPBE)", "signs": "agree"}, "in_rev-vdW-DF2": {"copies_by_their_bonds": {"Ru to 2 Ru and 2 Si": 1}, "bonds_to_the_slab_Å": {"Ru–Ru": "2.52 to 2.95", "Ru–Si": "2.31 to 2.39"}, "mean_bader_charge_e": -0.15, "work_function_eV": 4.57, "largest_move_of_a_slab_atom_Å": 0.41, "structure_Å": "Ru 3.91 7.42 1.58; C 3.81 6.30 3.51; C 4.91 7.21 3.55; C 4.40 8.55 3.46; C 2.98 8.48 3.36; C 2.61 7.09 3.36"}}, {"copies": 2, "per_nm²": 1.2, "each_further_copy_eV": {"rev-vdW-DF2": 5.39, "r²SCAN+rVV10": 5.91, "optB88-vdW": 5.32, "RPBE": 6.7, "range": "1.38 eV, 24% of their mean size (0.59 eV without RPBE)", "signs": "agree"}, "mean_of_all_copies_eV": {"rev-vdW-DF2": 5.37, "r²SCAN+rVV10": 5.89, "optB88-vdW": 5.3, "RPBE": 6.61}, "in_rev-vdW-DF2": {"copies_by_their_bonds": {"Ru to 2 Ru and 2 Si": 2}, "bonds_to_the_slab_Å": {"Ru–Ru": "2.50 to 2.94", "Ru–Si": "2.29 to 2.41"}, "to_the_nearest_other_copy_Å": "3.65", "mean_bader_charge_e": -0.18, "work_function_eV": 4.24, "largest_move_of_a_slab_atom_Å": 0.5, "structure_Å": "Ru 1.29 0.66 1.65; C 1.53 1.96 3.46; C 0.14 1.90 3.18; C -0.27 0.53 3.26; C 0.88 -0.26 3.64; C 1.98 0.63 3.77; Ru 1.59 10.82 1.55; C 2.22 11.75 3.49; C 0.80 11.86 3.39; C 0.26 10.54 3.31; C 1.35 9.60 3.43; C 2.56 10.35 3.51"}}, {"copies": 3, "per_nm²": 1.8, "each_further_copy_eV": {"rev-vdW-DF2": 5.42, "r²SCAN+rVV10": 5.93, "optB88-vdW": 5.3, "RPBE": 6.76, "range": "1.46 eV, 25% of their mean size (0.63 eV without RPBE)", "signs": "agree"}, "mean_of_all_copies_eV": {"rev-vdW-DF2": 5.39, "r²SCAN+rVV10": 5.9, "optB88-vdW": 5.3, "RPBE": 6.66}, "in_rev-vdW-DF2": {"copies_by_their_bonds": {"Ru to 2 Ru and 2 Si": 3}, "bonds_to_the_slab_Å": {"Ru–Ru": "2.51 to 2.98", "Ru–Si": "2.29 to 2.42"}, "to_the_nearest_other_copy_Å": "3.69 to 3.78", "mean_bader_charge_e": -0.22, "work_function_eV": 4.06, "largest_move_of_a_slab_atom_Å": 0.62, "structure_Å": "Ru 5.95 4.70 1.56; C 5.17 3.57 3.32; C 6.57 3.80 3.54; C 6.78 5.20 3.58; C 5.50 5.86 3.42; C 4.51 4.85 3.29; Ru 11.26 2.32 1.60; C 11.71 3.26 3.59; C 10.30 3.23 3.43; C 9.90 1.86 3.30; C 11.07 1.03 3.43; C 12.19 1.90 3.58; Ru 1.06 11.25 1.69; C 1.68 9.67 3.20; C 2.37 10.89 3.48; C 1.39 11.89 3.80; C 0.09 11.29 3.71; C 0.28 9.92 3.32"}}, {"copies": 4, "per_nm²": 2.4, "each_further_copy_eV": {"rev-vdW-DF2": 5.6, "r²SCAN+rVV10": 6.13, "optB88-vdW": 5.58, "RPBE": 6.98, "range": "1.40 eV, 23% of their mean size (0.55 eV without RPBE)", "signs": "agree"}, "mean_of_all_copies_eV": {"rev-vdW-DF2": 5.44, "r²SCAN+rVV10": 5.96, "optB88-vdW": 5.37, "RPBE": 6.74}, "in_rev-vdW-DF2": {"copies_by_their_bonds": {"Ru to 2 Ru and 2 Si": 4}, "bonds_to_the_slab_Å": {"Ru–Ru": "2.50 to 2.94", "Ru–Si": "2.30 to 2.40"}, "to_the_nearest_other_copy_Å": "3.64 to 3.68", "mean_bader_charge_e": -0.23, "work_function_eV": 3.98, "largest_move_of_a_slab_atom_Å": 0.54, "structure_Å": "Ru 10.89 7.44 1.73; C 10.32 6.75 3.78; C 11.49 7.57 3.87; C 11.13 8.89 3.42; C 9.74 8.88 3.07; C 9.25 7.55 3.26; Ru 5.94 4.54 1.67; C 5.03 3.28 3.26; C 6.42 3.46 3.58; C 6.66 4.85 3.77; C 5.41 5.55 3.59; C 4.40 4.58 3.30; Ru 11.17 2.33 1.57; C 11.50 3.27 3.57; C 10.10 3.07 3.39; C 9.86 1.66 3.25; C 11.12 0.98 3.37; C 12.13 1.98 3.55; Ru 1.44 11.06 1.81; C 1.74 9.48 3.33; C 2.39 10.67 3.78; C 1.39 11.69 3.94; C 0.12 11.13 3.60; C 0.34 9.75 3.23"}}, {"copies": 5, "per_nm²": 2.9, "each_further_copy_eV": {"rev-vdW-DF2": 5.82, "r²SCAN+rVV10": 6.31, "optB88-vdW": 5.7, "RPBE": 7.69, "range": "1.99 eV, 31% of their mean size (0.61 eV without RPBE)", "signs": "agree"}, "mean_of_all_copies_eV": {"rev-vdW-DF2": 5.52, "r²SCAN+rVV10": 6.03, "optB88-vdW": 5.44, "RPBE": 6.93}, "in_rev-vdW-DF2": {"copies_by_their_bonds": {"Ru to 2 Ru and 2 Si": 5}, "bonds_to_the_slab_Å": {"Ru–Ru": "2.51 to 3.06", "Ru–Si": "2.31 to 2.42"}, "to_the_nearest_other_copy_Å": "3.29 to 3.50", "mean_bader_charge_e": -0.26, "work_function_eV": 3.98, "largest_move_of_a_slab_atom_Å": 0.42, "structure_Å": "Ru 1.37 0.80 1.63; C 1.97 2.46 3.01; C 0.59 2.18 3.25; C 0.49 0.83 3.70; C 1.81 0.28 3.77; C 2.73 1.28 3.34; Ru 1.20 10.56 1.71; C 2.72 11.05 3.27; C 1.50 11.76 3.57; C 0.49 10.78 3.84; C 1.07 9.49 3.67; C 2.45 9.65 3.32; Ru 10.83 7.42 1.67; C 10.63 6.87 3.86; C 11.94 7.38 3.63; C 11.79 8.74 3.17; C 10.39 9.05 3.15; C 9.67 7.89 3.56; Ru 5.57 4.30 1.85; C 5.05 3.91 3.99; C 6.46 4.07 3.91; C 6.74 5.39 3.43; C 5.49 6.05 3.20; C 4.44 5.14 3.55; Ru 10.90 2.28 1.65; C 11.25 3.54 3.46; C 9.86 3.59 3.15; C 9.35 2.25 3.23; C 10.42 1.39 3.65; C 11.59 2.19 3.79"}}, {"copies": 6, "per_nm²": 3.5, "each_further_copy_eV": {"rev-vdW-DF2": 6.16, "r²SCAN+rVV10": 6.59, "optB88-vdW": 6.11, "RPBE": 8.51, "range": "2.40 eV, 35% of their mean size (0.48 eV without RPBE)", "signs": "agree"}, "mean_of_all_copies_eV": {"rev-vdW-DF2": 5.62, "r²SCAN+rVV10": 6.12, "optB88-vdW": 5.55, "RPBE": 7.19}, "in_rev-vdW-DF2": {"copies_by_their_bonds": {"Ru to 2 Ru and 2 Si": 6}, "bonds_to_the_slab_Å": {"Ru–Ru": "2.56 to 2.94", "Ru–Si": "2.30 to 2.44"}, "to_the_nearest_other_copy_Å": "3.14 to 3.28", "mean_bader_charge_e": -0.28, "work_function_eV": 3.98, "largest_move_of_a_slab_atom_Å": 0.4, "structure_Å": "Ru 1.17 5.73 1.61; C 0.67 5.19 3.75; C 2.01 5.67 3.72; C 1.97 7.01 3.23; C 0.60 7.36 2.99; C -0.20 6.22 3.28; Ru 1.37 10.94 1.75; C 3.04 10.88 3.24; C 2.65 12.24 3.03; C 1.30 12.39 3.47; C 0.85 11.12 3.94; C 1.93 10.19 3.81; Ru 5.81 4.33 1.75; C 6.65 3.74 3.76; C 7.46 4.74 3.14; C 6.66 5.93 3.01; C 5.35 5.64 3.50; C 5.35 4.28 3.95; Ru 10.65 2.33 1.73; C 10.72 1.34 3.71; C 12.05 1.58 3.27; C 12.21 3.00 3.14; C 10.98 3.63 3.50; C 10.05 2.60 3.86; Ru 10.75 7.37 1.76; C 9.28 8.34 3.18; C 9.71 7.13 3.79; C 11.12 7.22 4.01; C 11.56 8.48 3.54; C 10.42 9.17 3.00; Ru 1.18 1.01 1.65; C 2.09 2.35 3.20; C 0.92 1.76 3.77; C 1.12 0.34 3.83; C 2.40 0.05 3.29; C 2.99 1.28 2.88"}}, {"copies": 7, "per_nm²": 4.1, "each_further_copy_eV": {"rev-vdW-DF2": 5.86, "r²SCAN+rVV10": 6.99, "optB88-vdW": 5.68, "RPBE": 7.89, "range": "2.21 eV, 33% of their mean size (1.31 eV without RPBE)", "signs": "agree"}, "mean_of_all_copies_eV": {"rev-vdW-DF2": 5.66, "r²SCAN+rVV10": 6.25, "optB88-vdW": 5.57, "RPBE": 7.29}, "in_rev-vdW-DF2": {"copies_by_their_bonds": {"Ru to 2 Ru and 2 Si": 3, "Ru to 1 Ru and 2 Si": 2, "Ru to 2 Ru and 1 Si": 2}, "bonds_to_the_slab_Å": {"Ru–Ru": "2.60 to 3.13", "Ru–Si": "2.34 to 2.93"}, "to_the_nearest_other_copy_Å": "2.80 to 2.96", "contacts_of_bonding_length_between_copies": {"Ru–Ru": 5}, "mean_bader_charge_e": -0.19, "work_function_eV": 3.63, "largest_move_of_a_slab_atom_Å": 0.65, "structure_Å": "Ru 1.16 5.46 1.96; C -0.21 6.57 3.27; C -0.88 5.37 2.87; C -0.20 4.26 3.42; C 0.92 4.76 4.14; C 0.91 6.19 4.07; Ru 10.13 10.66 1.95; C 9.53 12.71 2.65; C 8.59 11.73 3.09; C 9.27 10.85 3.99; C 10.65 11.27 4.06; C 10.79 12.42 3.22; Ru 1.40 10.97 2.10; C 0.70 12.00 4.00; C -0.43 11.60 3.23; C -0.45 10.18 3.14; C 0.71 9.68 3.80; C 1.41 10.81 4.34; Ru 3.85 4.67 1.96; C 4.03 4.71 4.22; C 3.78 3.38 3.78; C 4.85 3.00 2.92; C 5.79 4.08 2.88; C 5.29 5.13 3.69; Ru -3.91 7.72 2.01; C -5.39 6.37 3.13; C -4.06 5.88 3.31; C -3.31 6.86 4.04; C -4.16 7.97 4.25; C -5.45 7.68 3.68; Ru 8.58 0.80 2.05; C 8.72 1.08 4.30; C 10.05 0.98 3.79; C 10.28 2.07 2.93; C 9.08 2.85 2.88; C 8.11 2.24 3.73; Ru 3.98 9.81 2.17; C 3.74 8.88 4.28; C 4.12 7.91 3.34; C 5.41 8.27 2.83; C 5.79 9.52 3.42; C 4.74 9.88 4.32"}}, {"copies": 8, "per_nm²": 4.7, "each_further_copy_eV": {"rev-vdW-DF2": 9.11, "r²SCAN+rVV10": 9.65, "optB88-vdW": 8.98, "RPBE": 11.31, "range": "2.33 eV, 24% of their mean size (0.67 eV without RPBE)", "signs": "agree"}, "mean_of_all_copies_eV": {"rev-vdW-DF2": 6.09, "r²SCAN+rVV10": 6.67, "optB88-vdW": 6.0, "RPBE": 7.8}, "in_rev-vdW-DF2": {"copies_by_their_bonds": {"Ru to 2 Ru and 1 Si": 3, "Ru to 2 Ru and 2 Si": 3, "Ru to 1 Ru and 2 Si": 2}, "bonds_to_the_slab_Å": {"Ru–Ru": "2.51 to 3.13", "Ru–Si": "2.36 to 2.47"}, "to_the_nearest_other_copy_Å": "2.61 to 2.84", "contacts_of_bonding_length_between_copies": {"Ru–Ru": 5}, "mean_bader_charge_e": -0.22, "work_function_eV": 3.92, "moment_of_the_cell_μB": 0.52, "largest_move_of_a_slab_atom_Å": 0.64, "structure_Å": "Ru 7.84 3.89 2.10; C 7.42 4.27 4.28; C 8.80 4.53 4.10; C 8.93 5.61 3.18; C 7.63 6.00 2.80; C 6.69 5.17 3.44; Ru 5.75 2.14 2.13; C 4.97 0.61 3.45; C 5.48 1.65 4.29; C 4.72 2.83 4.03; C 3.73 2.52 3.06; C 3.86 1.15 2.72; Ru 13.34 3.89 1.75; C 12.15 5.60 2.47; C 11.60 4.37 2.96; C 12.52 3.80 3.88; C 13.71 4.58 3.85; C 13.48 5.69 2.96; Ru 3.69 7.60 1.88; C 4.10 7.07 4.01; C 3.17 8.16 3.97; C 2.01 7.74 3.25; C 2.20 6.35 2.90; C 3.49 5.96 3.35; Ru -0.55 1.34 2.06; C -0.36 1.25 4.38; C -1.17 0.16 3.96; C -0.41 -0.62 3.05; C 0.87 0.00 2.88; C 0.89 1.17 3.71; Ru -1.47 9.19 2.25; C -1.80 10.31 4.20; C -2.88 9.37 4.05; C -2.34 8.07 4.14; C -0.94 8.18 4.32; C -0.60 9.56 4.37; Ru 8.31 1.13 2.05; C 9.05 -0.67 3.11; C 10.15 0.23 2.93; C 9.91 1.39 3.70; C 8.65 1.24 4.34; C 8.13 -0.05 4.00; Ru 6.10 8.92 1.65; C 7.86 8.09 5.42; C 7.94 8.49 4.11; C 6.74 9.25 3.77; C 6.01 9.39 5.02; C 6.66 8.66 5.99"}}], "denser_layers": "With 10 copies DFT's relaxations left no such layer: a copy broke up (2 starts). Beyond 7 in the cell further copies bind over 3.5 eV more weakly than a lone one in rev-vdW-DF2, so those rows are forced packings. A real layer may saturate well before that.", "whether_the_methods_agree_on_further_copies": {"margin_eV": 0.05, "on_each_member's_sign": {"agree": 8, "disagree": 0}, "on_each_pair's_order": {"agree": 23, "disagree": 1, "too_close_to_tell": 4}}, "run_times": ["a search for a fragment's layers with the learned potential PET-MAD (222 atoms): 6,169 s on 16 vCPUs (AMD EPYC).", "anneals by molecular dynamics, and relaxations with a learned potential, and not DFT, 9 runs (123 to 222 atoms): 99 to 127 s each on one shared H100.", "relaxations with a learned potential, and not DFT, 9 runs (123 to 222 atoms): 2 to 4 s each on one shared H100.", "rev-vdW-DF2 relaxation of a slab in our DFT code, 34 runs (112 to 222 atoms): 51 to 1,515 s each on 16 vCPUs (AMD EPYC).", "rev-vdW-DF2 single point on a slab in our DFT code, with a search for lower electronic states, 9 runs (112 to 189 atoms): 35 to 1,075 s each on 16 vCPUs (AMD EPYC).", "r²SCAN+rVV10 single point on a slab in our DFT code, with a search for lower electronic states, 8 runs (112 to 189 atoms): 280 to 460 s each on 16 vCPUs (AMD EPYC).", "optB88-vdW single point on a slab in our DFT code, with a search for lower electronic states, 8 runs (112 to 189 atoms): 97 to 168 s each on 16 vCPUs (AMD EPYC).", "RPBE single point on a slab in our DFT code, with a search for lower electronic states, 8 runs (112 to 189 atoms): 56 to 129 s each on 16 vCPUs (AMD EPYC).", "rev-vdW-DF2 single point on a slab in our DFT code, with a search for lower electronic states (200 atoms): 498 s on 32 vCPUs (AMD EPYC).", "r²SCAN+rVV10 single point on a slab in our DFT code, with a search for lower electronic states (200 atoms): 659 s on 32 vCPUs (AMD EPYC).", "optB88-vdW single point on a slab in our DFT code, with a search for lower electronic states (200 atoms): 481 s on 32 vCPUs (AMD EPYC).", "RPBE single point on a slab in our DFT code, with a search for lower electronic states (200 atoms): 300 s on 32 vCPUs (AMD EPYC)."]}